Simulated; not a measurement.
{"formula": "Mn5Sb(PO4)6", "space_group": "P1", "property": "Mössbauer parameters", "of": {"nucleus": "121Sb"}, "method": {"name": "r²SCAN", "program": "dft", "known_error": "In our tests its isomer shifts missed 16 measured ones by 0.5 mm/s on average, and its quadrupole couplings missed 83 measured ones of various elements, three of them Sb's, by 10% in the median."}, "notes": ["The parameters are for atoms at rest. Velocities are for the γ ray of 37.13 keV. They are calculated without the U, on the structure and in the magnetic order that r²SCAN+U gave. The coupling is eQVzz, for the ground level's tabulated quadrupole moment Q of −543 mb (Stone, IAEA, INDC(NDS)-0833, 2021).", "The hyperfine field rests on the calculated magnetic order, leaves out its orbital and dipolar parts, and isn't given as a value. At Sb in Pd₂MnSb it was 15% too large (Phys. Rev. C 13, OSTI 7362589).", "The isomer shift is against InSb, from the density at the nucleus by a straight line that is fitted to the measured shifts of 16 sites. In our tests that line put InSb itself at +0.47 mm/s, and not at zero. How well it ranks similar crystals hasn't been tested.", "Spin–orbit coupling is left out, which can move the gradients at and beside Sb. In our tests it moved some heavy elements' by next to nothing, and Bi's in Bi₂Se₃ by over half.", "The gradients are those of the magnetic state, whose order, uneven filling of the orbitals or slight distortion can give a site a gradient or an asymmetry that the structure's symmetry forbids.", "The remaining notes are on the crystal's structure and ground state.", "In our tests on oxides of divalent Mn or Ni, the gap in r²SCAN with a U was mostly too narrow, by up to 1.8 eV.", "r²SCAN+U can choose the wrong magnetic order, or give one to a crystal that really has none.", "With a U, an order of the d orbitals can distort a crystal far more than it really does."], "caution": "The crystal's structure or ground state is in some doubt; see the notes after the results.", "structure": {"cell": {"a": 8.451, "b": 8.54, "c": 8.564, "alpha": 60.62, "beta": 88.5, "gamma": 60.38}, "sites": [["Mn", "1a", 0, 0, 0], ["Mn", "1a", 0.0505, 0.3195, 0.3314], ["Mn", "1a", 0.1347, 0.5838, 0.7086], ["Mn", "1a", 0.5657, 0.2953, 0.8498], ["Mn", "1a", 0.6308, 0.5768, 0.2082], ["Sb", "1a", 0.499, 0.003, 0.4962], ["P", "1a", 0.3155, 0.4987, 0.3992], ["P", "1a", 0.3162, 0.788, 0.8123], ["P", "1a", 0.3262, 0.0703, 0.1062], ["P", "1a", 0.8162, 0.7965, 0.8942], ["P", "1a", 0.8228, 0.0884, 0.3041], ["P", "1a", 0.8249, 0.496, 0.6069], ["O", "1a", 0.1341, 0.9192, 0.8461], ["O", "1a", 0.1394, 0.0999, 0.0526], ["O", "1a", 0.1398, 0.695, 0.2453], ["O", "1a", 0.3067, 0.9651, 0.6156], ["O", "1a", 0.3082, 0.1055, 0.2757], ["O", "1a", 0.3085, 0.304, 0.4228], ["O", "1a", 0.3209, 0.6205, 0.7836], ["O", "1a", 0.3247, 0.4662, 0.5932], ["O", "1a", 0.3544, 0.2397, 0.9555], ["O", "1a", 0.4965, 0.669, 0.9569], ["O", "1a", 0.4994, 0.8477, 0.1767], ["O", "1a", 0.5036, 0.4666, 0.3665], ["O", "1a", 0.6286, 0.1188, 0.334], ["O", "1a", 0.6377, 0.9217, 0.7302], ["O", "1a", 0.6406, 0.7243, 0.534], ["O", "1a", 0.7849, 0.3381, 0.757], ["O", "1a", 0.8002, 0.9741, 0.9116], ["O", "1a", 0.8099, 0.1125, 0.1131], ["O", "1a", 0.8157, 0.6267, 0.0797], ["O", "1a", 0.8242, 0.2788, 0.2822], ["O", "1a", 0.8524, 0.4676, 0.4438], ["O", "1a", 0.9894, 0.8831, 0.461], ["O", "1a", 0.9967, 0.4779, 0.6831], ["O", "1a", 0.9986, 0.6741, 0.8584]], "relaxed_in": "r²SCAN+U (U = 1.7 eV on Mn)", "starting_structure": "a calculated one from the Materials Project"}, "values": {"sites": {"Sb": {"isomer_shift_mm_per_s": 9.47, "quadrupole_coupling_mm_per_s": -2.21, "Vzz_1e21_V_per_m2": 5.03, "asymmetry": 0.09, "Vzz_axis": "towards a neighbouring O", "contact_hyperfine_field_T": null}}}, "ground_state": {"method": "r²SCAN+U", "program": "dft", "energy_above_hull_meV_per_atom": 39, "magnetic_order": "ferrimagnetic"}, "notes_on_the_results": {"notes": ["At Sb the calculation gives a contact hyperfine field of +15.0 T, counted as positive along the crystal's net spin moment.", "By Löwdin's projections, Sb's valence shell holds 0.93 s and 1.67 p electrons, of which the p orbital along the axis of Vzz holds 0.56 electrons, and the two across it 0.56 each on average. These counts move charge from anions to cations, so they compare only between sites with like neighbours, and to about 0.03 electron. In our tests an imbalance of under 0.2 electron followed the gradient poorly. In a few test crystals an s electron was worth about −19 mm/s of shift, and a p electron +1.", "The remaining notes are on the crystal's structure and ground state.", "The crystal's relaxation began in space group R3 with 36 atoms in the primitive cell, and didn't keep that symmetry.", "The electrons with a U may settle in several states, and this is the lowest that a search found in this cell."]}, "run_times": {"this_property": ["r²SCAN single point, 3 runs (36 atoms, spin-polarised): from 33 s (3×3×3 k-mesh) to 3.5 min (5×5×5 k-mesh) on 16 vCPUs (AMD EPYC), summing to 6.4 min.", "r²SCAN single point with electric field gradients (36 atoms, 5×5×5 k-mesh, spin-polarised): 3.4 min on 16 vCPUs (AMD EPYC).", "Together these used 2.6 vCPU-hours."]}}